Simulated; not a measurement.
{"formula": "Ba4Mn3ScO12", "space_group": "R-3m", "property": "surface energy and work function", "of": {"face": "(0 1 -1 2)", "termination": "BaO, with Ba at 0.80 Å beneath it as cut"}, "method": {"name": "r²SCAN on a slab", "program": "dft", "known_error": "In our r²SCAN tests on four faces of Fe and Ni, work functions were 0.25 to 1.0 eV too low, and Fe's mean surface energy matched measurement; other magnets' are untested."}, "notes": ["The slab was started in the crystal's magnetic order, and no other was tried at the face.", "The surface stress is rough: in our test on one face of a metal, it went from 0.8 to 1.9 N/m with the mesh and the thickness.", "The moments are sizes, for each element's outermost atoms, however deep those lie. Each is within a sphere whose radius is about 0.4 of its atom's shortest bond, so a change in that bond at the face changes the value by that alone.", "The cut breaks 28.4 Ba–O (2.81 to 2.91 Å) and 3.6 Mn–O (1.86 Å) bonds per nm², for the two new faces together.", "The slab's atoms weren't shaken in DFT, so any distortion that orders the orbitals at the face may have been missed. In our tests with a U on six faces whose ions have a choice of orbitals, shaking lowered two surface energies, by 12 and 23%.", "The slab is bare and stoichiometric. A learned potential (PET-OMat) chose its cut and starting positions, from which r²SCAN relaxed it. A reconstruction may have been missed, and no other thickness was tried.", "The remaining notes are on the crystal's structure and ground state.", "Without a U, r²SCAN can turn an insulating oxide or halide with moments into a metal.", "r²SCAN can give a metal moments that are too large, or that the real one lacks, and can choose the wrong order."], "caution": "Some of these results are doubtful; see the notes after them.", "structure": {"cell": {"a": 5.725, "c": 27.858}, "sites": [["Ba", "6c", 0, 0, 0.2144], ["Ba", "6c", 0, 0, 0.3708], ["Mn", "3a", 0, 0, 0], ["Mn", "6c", 0, 0, 0.0905], ["Sc", "3b", 0, 0, 0.5], ["O", "18h", 0.1466, 0.8534, 0.9567], ["O", "18h", 0.1585, 0.8415, 0.1244]], "relaxed_in": "r²SCAN", "starting_structure": "a guess, made by putting other elements into another crystal's structure, and relaxing or resizing it with learned potentials", "slab": {"atoms": 80, "thickness_A": 18.7, "surface_cell": {"a": 5.73, "b": 9.82, "gamma": 90.0}}}, "values": {"surface_energy_J_per_m2": 1.03, "work_function_eV": 4.37, "tensile_surface_stress_averaged_over_directions_N_per_m": 0.6, "outer_atoms_move_out_from_slab_middle_A": {"Ba": -0.2, "O": -0.17}, "moment_within_spheres_of_topmost_atoms_μB": {"Mn": 2.14}, "their_moment_within_spheres_in_the_crystal_μB": {"Mn": 2.17}}, "ground_state": {"method": "r²SCAN", "program": "dft", "energy_above_hull_meV_per_atom": 6, "magnetic_order": "antiferromagnetic"}, "notes_on_the_results": {"notes": ["In r²SCAN+U (U = 1.7 eV on Mn) the crystal is a metal. Here it's relaxed and cut without the U, which our slabs keep only for closed shells, or for magnets with a clear gap. The slab's d or f electrons may still have settled in other orbitals than the crystal's, which isn't checked directly.", "Another cut of this face gives 0.96 J/m², as the mean of its two sides.", "The remaining notes are on the crystal's structure and ground state.", "In its magnetic order, a distortion strains the crystal by up to 0.7% and shifts atoms by up to 0.02 Å, which is averaged out in the structure that is given.", "The ground state's Fermi level lies about 0.1 eV below a gap of about 2.1 eV, with 2 holes between them for every 40 atoms. A functional without exact exchange, or a high symmetry, can spread out a carrier that the real crystal traps."]}, "run_times": {"this_property": ["The learned potential PET-OMat, first guess at the structure, which DFT may not use (40 atoms): 12 s on 4 vCPUs (Intel Xeon).", "The learned potential PET-OMat, screening and relaxations of candidate slabs, 6 runs: from 10 s (at most 96 atoms) to 7.7 min (at most 166 atoms, 7 faces) on 16 vCPUs, summing to 16 min.", "r²SCAN relaxation in a fixed cell, 6 runs (spin-polarised, cell with vacuum): from 10 min (80 atoms, 28 k-points, 6 steps) to 39 min (120 atoms, 16 k-points, 10 steps) on 16 vCPUs (Intel Xeon), summing to 1.8 h.", "r²SCAN single point, 9 runs (spin-polarised): from 2.3 min (40 atoms, 420 k-points) to 21 min (120 atoms, 30 k-points, cell with vacuum) on 16 vCPUs (Intel Xeon), summing to 1.7 h.", "r²SCAN single point with band energies, 2 runs (120 atoms, 30 k-points, bands at 14 k-points, spin-polarised, cell with vacuum): 21 to 25 min each on 16 vCPUs (Intel Xeon).", "Together these used 73 vCPU-hours.", "These runs were for 6 cuts of its faces together."]}}